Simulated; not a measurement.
{"formula": "AgZnPO4", "space_group": "P2_1", "property": "point defect", "of": {"defect": "interstitial Zn"}, "method": {"name": "HSE06 supercell at one k-point, with the atoms held where r²SCAN left them after a search in PBEsol, and corrected for its size", "program": "VASP 6.6.1, with our DFT code for the band gap and the permittivities, and pydefect 0.10.1 for the correction"}, "notes": ["Charges from +2 to 0 were calculated, in a supercell of 56 atoms whose images lie 9.7 Å apart. There, at one mean-value k-point, away from Γ, VASP relaxed seven defect structures with PBEsol, and then, with r²SCAN, the best at each charge that the defect held. A relaxation stops, often at its first step in the second functional, once it is predicted to gain under 4 meV more in the first or 8 meV in the second, and that gain is counted. One that runs out of steps may have up to 50 meV left. The size correction (after Kumagai and Oba) uses a static permittivity of 8.0 to 8.6 by axis.", "Only its likeliest places were calculated, so a lower one may have been missed. Only the nearest neighbours are listed, so longer bonds may be left out.", "The remaining notes are on the crystal's structure and ground state.", "r²SCAN puts Cu's and Ag's filled d levels too high, so such a compound's gap is typically 0.8 to 1.5 eV too narrow, and can close."], "caution": "Some of these results are doubtful; see the notes after them.", "structure": {"cell": {"a": 5.009, "b": 8.322, "c": 8.889, "beta": 90.42}, "sites": [["Ag", "2a", 0.0392, 0, -0.0018], ["Ag", "2a", 0.459, 0.0055, 0.5073], ["Zn", "2a", 0.0555, 0.6927, 0.6689], ["Zn", "2a", 0.4785, 0.6879, 0.171], ["P", "2a", 0.0211, 0.3098, 0.6652], ["P", "2a", 0.4368, 0.2979, 0.1655], ["O", "2a", 0.1574, 0.7789, 0.474], ["O", "2a", 0.1641, 0.8195, 0.1967], ["O", "2a", 0.1734, 0.4703, 0.6519], ["O", "2a", 0.2301, 0.1745, 0.6821], ["O", "2a", 0.2565, 0.798, 0.8266], ["O", "2a", 0.3243, 0.2101, 0.3039], ["O", "2a", 0.3289, 0.4717, 0.163], ["O", "2a", 0.3403, 0.2139, 0.0199]], "relaxed_in": "r²SCAN", "starting_structure": "a calculated one from the Alexandria database"}, "values": {"host_band_gap_eV": 3.89, "stable_charges": [2, 0], "further_charges_may_be_stable": true, "transition_levels": [{"charges": "+2/0", "above_valence_band_eV": 2.66, "below_conduction_band_eV": 1.23}]}, "ground_state": {"method": "r²SCAN", "program": "our DFT code", "energy_above_hull_meV_per_atom": 9, "magnetic_order": "none"}, "notes_on_the_results": {"notes": ["VASP then ran HSE06 on three of the defect's structures and on the perfect cell, with the atoms held. Those are the states that were stable in r²SCAN or might become so, and the hybrid hasn't tested any other charge. The valence-band top is the perfect cell's highest level, moved by r²SCAN's step from its k-point to the true top, and the gap of 3.9 eV is HSE06's by our DFT code.", "As the Fermi level rises through the gap, the defect's charge goes from +2 to 0. (+2/0) lies 2.66 eV above the valence-band top and 1.23 eV below the conduction-band bottom. It takes more than one electron at once (negative U), and there the charge +1 lies 0.53 eV higher. No negative state was found to be stable in the gap.", "Counting from the valence-band top, the study from r²SCAN's energies, in the same gap, has (+2/0) at 2.51 eV.", "At a charge of +2, it has 4 O at 1.92 to 2.05 Å. At a charge of 0, it has 3 O at 2.09 to 2.22 Å, and 2 O atoms have moved 1.0 to 1.3 Å off their sites.", "At a charge of +2 and 0 at least one starting structure didn't settle, or rearranged the whole cell, and is left out. No run was made at a negative charge, since the search stops where PBEsol shows no level of the defect's own for more electrons, so such a state isn't ruled out.", "HSE06 often makes so wide a gap too narrow, by a few tenths of an eV or, in the widest, by over 2 eV, so levels may lie further from one edge or both than is given, and one just inside the true gap may be missed.", "The remaining notes are on the crystal's structure and ground state.", "The crystal lies 9 meV per atom above another structure of this formula, a measured one (COD 2228075) in space group P2_1/c."], "on_the_method": {"known_error": "This sort of defect wasn't checked systematically, but donors' levels deeper than 0.1 eV were 0.3 eV from measured ones on average, and anion vacancies' 0.5 eV."}}, "run_times": {"this_property": ["Our DFT code, r²SCAN single point (28 atoms, 24 k-points): 37 s on 4 vCPUs (Intel Xeon).", "Our DFT code, HSE06 single point with band energies (28 atoms, 45 k-points, bands at 4 k-points): 10 min on 16 vCPUs (Intel Xeon).", "Our DFT code, r²SCAN single point with band energies (28 atoms, 54 k-points, bands at 4 k-points): 16 s on 16 vCPUs (Intel Xeon).", "Our DFT code, r²SCAN DFPT Γ-point phonons, permittivity and Born charges with their ground state (28 atoms, 54 k-points, further k-points of its own for the field's response): 5.4 min on 16 vCPUs (Intel Xeon).", "pydefect, finite-size charge corrections, 9 runs: 2 to 3 s each on 4 vCPUs, summing to 22 s.", "Its runs, timed or not, include those on the perfect crystal, and the semilocal search for the defect's structures."]}}